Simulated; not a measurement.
{"material": "amorphous Cu₆₃N₁₆Ti₁₄Ni₇", "nominal_atomic_percent": {"Cu": 63.0, "N": 16.0, "Ni": 7.0, "Ti": 14.0}, "how_its_cells_were_made": "The learned potential PET-MAD-S 1.6 cooled 6 melts of about 100 atoms (starting temperature 2800 to 2900 K) at 61 to 190 K/ps, with its pressure corrected to DFT's, to 45% of their starting temperature, and then to 300 K in a few ps. VASP, in r²SCAN at one k-point, without spin, then relaxed each glass's atoms and volume at 0 K. Springs keep nitrogen atoms from pairing while a cell is hot, so a real melt might lose that nitrogen as gas. So fast a quench leaves more disorder than a real glass has, and the composition may really crystallise or unmix.", "caution": "Some of these results are doubtful; see the notes after them.", "cell": "Number 6 of 6. One cell's values scatter about the glass's.", "atoms_in_the_cell": {"Cu": 64, "N": 16, "Ni": 7, "Ti": 14}, "structure": {"method": "A learned potential's quench, relaxed in r²SCAN by VASP.", "cubic_cell_side_angstrom": 10.597, "positions_angstrom": {"Cu": [[5.28, 5.75, 6.53], [6.06, 0.86, 3.5], [6.97, 7.44, 0.43], [6.41, 7.96, 6.82], [1.47, 7.45, 5.57], [2.03, 9.91, 6.25], [4.87, 6.03, 2.43], [8.51, 5.53, 3.85], [4.5, 9.65, 0.36], [6.82, 2.87, 0.82], [5.88, 9.11, 4.56], [0.83, 4.7, 2.06], [7.62, 5.56, 6.21], [5.84, 8.53, 9.25], [5.55, 5.05, 10.59], [4.03, 8.21, 6.15], [4.19, 4.59, 8.47], [1.88, 2.55, 5.16], [6.81, 10.07, 1.08], [4.15, 0.16, 5.37], [2.02, 8.06, 7.81], [7.77, 7.49, 2.64], [4.88, 3.66, 1.98], [8.22, 7.9, 5.09], [10.18, 7.23, 3.38], [0.48, 6.05, 7.67], [1.99, 0.44, 3.73], [7.1, 5.19, 1.77], [0.62, 2.43, 2.98], [4.89, 1.3, 1.32], [3.9, 9.72, 8.16], [0.15, 7.76, 9.38], [8.97, 3.58, 2.29], [4.1, 10.24, 2.84], [1.07, 7.0, 0.92], [3.14, 8.13, 1.85], [2.62, 2.68, 1.52], [9.5, 8.32, 0.86], [6.71, 3.68, 8.95], [2.34, 3.56, 9.84], [6.63, 6.14, 8.65], [6.21, 6.73, 4.4], [9.42, 5.92, 1.47], [9.01, 4.62, 8.12], [2.79, 8.79, 4.15], [2.98, 4.32, 3.38], [2.36, 6.09, 9.37], [8.74, 7.12, 7.58], [2.9, 6.01, 6.84], [1.45, 5.05, 5.11], [9.96, 6.36, 5.65], [1.88, 6.6, 3.18], [8.68, 4.02, 10.5], [5.55, 8.35, 2.26], [3.75, 3.84, 5.77], [4.66, 2.87, 10.13], [3.78, 6.34, 4.59], [3.91, 2.06, 3.68], [4.49, 7.14, 0.14], [8.77, 6.44, 9.84], [0.29, 5.08, 10.09], [1.82, 4.04, 7.4], [3.01, 5.29, 1.03], [0.2, 9.22, 4.8]], "N": [[1.55, 0.96, 7.22], [7.89, 0.68, 2.55], [7.79, 0.36, 10.12], [7.02, 2.01, 8.03], [9.46, 10.47, 7.79], [9.64, 2.75, 7.27], [10.53, 2.24, 4.75], [8.19, 3.6, 4.26], [4.66, 0.8, 7.3], [6.98, 1.0, 5.29], [6.83, 9.62, 7.97], [2.06, 10.23, 10.23], [10.17, 10.1, 1.64], [9.34, 10.48, 4.87], [5.7, 3.88, 5.9], [10.49, 1.37, 10.06]], "Ni": [[0.18, 2.86, 0.65], [2.53, 8.49, 10.06], [0.94, 9.04, 2.45], [10.33, 8.84, 7.21], [4.27, 7.15, 8.34], [3.31, 0.97, 10.02], [0.24, 2.95, 8.8]], "Ti": [[5.93, 2.05, 6.47], [9.77, 3.75, 5.61], [10.4, 1.06, 6.32], [9.01, 0.99, 0.95], [6.27, 4.1, 4.15], [3.12, 1.84, 7.79], [8.5, 1.62, 4.18], [8.37, 9.35, 9.12], [1.17, 0.54, 1.01], [0.82, 0.01, 8.81], [8.83, 1.6, 8.72], [7.9, 10.23, 6.34], [6.05, 0.63, 8.97], [8.92, 9.68, 3.09]]}}, "density": {"method": "The volume that VASP's r²SCAN gave after the learned potential's quench.", "known_error": "Against 31 measured amorphous metals it was 3% high on average, and its root-mean-square error in a change was 9%.", "g_per_cm3": 7.5}, "resistivity": {"method": "Calculated by the Kubo–Greenwood formula, in r²SCAN without spin, by our plane-wave PAW DFT code, at 500 eV on a shifted 3×3×3 mesh. The formula's delta function is broadened to a half-width of 0.1 eV at 1/e of its height. The conductivity is averaged over the axes. The structure is VASP's relaxed one, with no thermal motion, so the temperature enters only by the Fermi function. Spin–orbit coupling, localisation beyond the cell, and a real sample's impurities, voids and surfaces are left out.", "known_error": "It narrowly missed our bar on 93 measured amorphous metals with under 40% of Mn, Fe and Co. It was about 10% low on average, and the root-mean-square error of the logarithm was 26% (32% among films), against 53% for one constant. By a split made afterwards, the 71 that are based on transition metals give 21% against 28%, with 83% of clearly different pairs in the right order, where our bar is 85%. All ten that measure over 300 µΩ cm came out at 0.4 to 0.7 of that. Only one of the 93 held nitrogen, and none was a boride or phosphide of an early transition metal.", "cautions": ["Some of these results are doubtful; see the notes after them."], "at_300_k_microohm_cm": 129.0, "at_other_broadenings_microohm_cm": {"0.05 eV": 135.0, "0.2 eV": 132.0, "0.4 eV": 141.0}, "notes_on_the_results": {"cautions": ["In this cell, the program found no broadening at which the conductivity is level at 300 K.", "Among the checked alloys that were calculated at 100 to 200 µΩ cm, one constant did as well as this method (22%), so a small difference from another such alloy may not be real."]}}, "density_of_states": {"method": "Our sums over the same levels, in r²SCAN without spin, by our plane-wave PAW DFT code, each broadened by exp(−x²/s²) with s = 0.15 eV, and counting both spins.", "known_error": "It wasn't checked against measurements. A measured Sommerfeld coefficient is larger than the bare one, by the electrons' coupling to vibrations and spins.", "at_the_fermi_level_per_ev_and_atom": 0.35}, "notes_on_the_results": {"caution": ["Some or all of this alloy's cells have partly unmixed, into domains about as wide as a cell. So the values can depend on the cell's size, and needn't be a uniform glass's."]}, "run_times": ["r²SCAN ground state and Kubo–Greenwood sums in our DFT code (101 atoms): 258 s on 16 vCPUs (AMD EPYC)."]}